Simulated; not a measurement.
{"formula": "CaO3", "space_group": "Aea2", "property": "refractive index and optical absorption", "method": {"name": "r²SCAN by independent particles, moved to HSE06's gap, without excitons, local fields, phonons or spin–orbit coupling", "program": "dft", "known_error": "In our tests on 54 crystals with direct gaps over 1.2 eV, it missed the refractive index measured below the gap by 3% on average, while Abbe numbers were about a quarter too high, and absorption near the edge was often only half the measured."}, "notes": ["Coordinates of k are in the reciprocal axes of the conventional cell.", "The remaining notes are on the crystal's structure and ground state.", "The gap in r²SCAN is typically 20 to 30% too narrow, by our tests."], "structure": {"cell": {"a": 5.656, "b": 6.08, "c": 5.607}, "sites": [["Ca", "4a", 0, 0, 0], ["O", "4a", 0, 0, 0.468], ["O", "8b", 0.1319, 0.1465, 0.6217]], "relaxed_in": "r²SCAN", "starting_structure": "a calculated one from the Open Quantum Materials Database"}, "values": {"refractive_index_at_long_wavelengths": 1.71, "electronic_permittivity": 2.92, "refractive_index_at_589_nm": 1.73, "refractive_index_at_589_nm_by_polarisation": {"along a": 1.72, "along b": 1.77, "along c": 1.7}, "birefringence_at_long_wavelengths": 0.066, "birefringence_at_589_nm": 0.07, "abbe_number": 51, "onset_of_direct_absorption_at_1_per_μm_eV": 5.07, "onset_above_band_gap_eV": 0.39, "onset_of_direct_absorption_at_10_per_μm_eV": 5.86, "direct_absorption_at_589_nm_per_μm": 0, "efficiency_of_an_ideal_solar_cell_0.5_μm_thick_by_direct_absorption_percent": 0.0}, "ground_state": {"method": "r²SCAN", "program": "dft", "energy_above_hull_meV_per_atom": 89, "magnetic_order": "none"}, "notes_on_the_results": {"notes": ["Every transition is moved up by 1.68 eV, which makes the least direct gap 4.68 eV, as in HSE06. That is also its band gap.", "The transition across r²SCAN's least direct gap, at the zone-boundary point k = (0, 1, 0), is forbidden or nearly so: its Kane energy 2|p|²/m is under 0.01 eV. No transition at that point up to 3.0 eV higher has a mean Kane energy of 1 eV.", "Direct absorption that is under 1 per μm, but can still matter in a thick piece, begins at the least direct gap of 4.68 eV.", "Some polarisation reaches 1 per μm at 4.94 eV, and at 5.23 eV all of them do, a spread of 0.28 eV. By axis, it is first reached at 4.94 eV along a, 5.23 eV along b and 5.14 eV along c.", "Up to 12 eV, the mean ε₂, smoothed, has peaks of 0.94 at 6.0 eV, 2.6 at 7.6 eV and 3.1 at 9.1 eV.", "The onsets share the error of HSE06's gap. In our tests on crystals other than halides to which it gave 4 to 6 eV, HSE06 missed 14 measured band gaps by 0.4 eV on average, nearly always too narrow, and 28 edges of absorption by as much, either way."]}, "run_times": {"this_property": ["HSE06 single point (8 atoms, 64 k-points): 9 s on 16 vCPUs (Intel Xeon).", "r²SCAN single point with independent-particle optics, 2 runs (8 atoms, 192 k-points): 11 s (1 k-point for the optics, 23 empty bands) and 2.7 min (33 empty bands) on 4 vCPUs (AMD EPYC).", "Together these used 14 vCPU-minutes."]}}